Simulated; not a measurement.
{"formula": "BaPt2Ge", "space_group": "Pnma", "property": "relaxed structure and formation energy", "method": {"name": "r²SCAN", "program": "our DFT code", "known_error": "On alloys and other crystals with few anions or none in our tests, it missed measured formation enthalpies by 0.05 eV per atom and volumes by 1.5% on average. Its competing phases and elements may have used any of our builds. Put on one zero, their energies agreed within 0.13 meV per atom in nine of ten, but about one magnetic run in fifty ended in another state."}, "notes": ["A learned potential took the relaxation's first steps, and DFT finished it. No distortion of lower symmetry was looked for, except any that an order of spins or orbitals brings, so the crystal may be unstable against one.", "The values with spin–orbit coupling rest on a further run, with no atom moved. All the others leave it out. In our tests on six compounds, our DFT code and VASP differed by 0.01 eV per atom on average in the coupling's effect on the formation energy.", "The hull is built from a list of measured and predicted phases of these elements, in the same method. Most of those were relaxed by a learned potential and then loosely by DFT, which in a few left the potential's cell as it was.", "In our tests the cohesive energies of 22 transition metals missed by 0.4 eV per atom on average, and a compound carries its elements' errors in proportion.", "The states at the Fermi level are averaged over about 0.1 eV.", "A label such as Pt1 counts that element's sites, in the structure's order.", "The formation energy is relative to bcc Ba, fcc Pt and diamond Ge.", "Our list of phases has no other structure of this formula, so none was compared."], "structure": {"cell": {"a": 7.441, "b": 4.457, "c": 11.062}, "sites": [["Ba", "4c", 0.1415, 0.25, 0.1242], ["Pt", "4c", 0.1616, 0.25, 0.4244], ["Pt", "4c", 0.1674, 0.25, 0.8002], ["Ge", "4c", 0.4794, 0.25, 0.8828]], "relaxed_in": "r²SCAN", "before_relaxation": {"source": "a calculated one from the Open Quantum Materials Database", "space_group": "Pnma", "cell": {"a": 7.517, "b": 4.491, "c": 11.167}, "sites": [["Ba", "4c", 0.1425, 0.25, 0.1244], ["Pt", "4c", 0.1608, 0.25, 0.4249], ["Pt", "4c", 0.1677, 0.25, 0.8022], ["Ge", "4c", 0.481, 0.25, 0.8815]]}}, "values": {"formation_energy_eV_per_atom": -0.854, "energy_above_hull_meV_per_atom": 10, "cohesive_energy_eV_per_atom": 5.17, "band_gap_eV": 0.0, "states_at_fermi_level_per_eV_per_atom": 0.43, "unenhanced_sommerfeld_coefficient_mJ_per_K2_per_mol_of_atoms": 1.02, "density_g_per_cm3": 10.86, "volume_Å3_per_atom": 22.93, "magnetic_order": "none", "formation_energy_with_spin_orbit_eV_per_atom": -0.807, "band_gap_with_spin_orbit_eV": 0.0, "states_at_fermi_level_with_spin_orbit_per_eV_per_atom": 0.45, "dimensions_of_bonding": 3, "is_polar": false, "nearest_neighbours_Å": {"Pt–Ge": 2.46, "Ba–Pt": 3.28}, "neighbours": {"Ba": "10 Pt at 3.28 to 3.91 Å, 5 Ge (2 at 3.60, 1 at 3.67 and 2 at 3.74 Å) and 2 Ba at 4.12 Å", "Pt1": "3 Ge (2 at 2.51 and 1 at 2.53 Å), 2 Pt at 2.91 Å and 4 Ba (1 at 3.32, 2 at 3.46 and 1 at 3.61 Å)", "Pt2": "2 Ge at 2.46 and 2.49 Å (146° apart), 2 Pt at 2.91 Å and 5 Ba (2 at 3.28, 2 at 3.31 and 1 at 3.59 Å)", "Ge": "5 Pt at 2.46 to 2.53 Å, 2 Ge at 3.43 Å and 5 Ba (2 at 3.60, 1 at 3.67 and 2 at 3.74 Å)"}, "lowest_mixture_of_other_formulas": [{"formula": "BaPt3Ge", "space_group": "P4mm", "share_of_atoms": 0.625, "formation_energy_eV_per_atom": -0.77, "structure_is_from": "our own calculations"}, {"formula": "BaPtGe", "space_group": "P2_13", "share_of_atoms": 0.375, "formation_energy_eV_per_atom": -1.021, "structure_is_from": "the Materials Project"}], "energy_above_that_mixture_meV_per_atom": 10}, "notes_on_the_results": {"notes": ["The relaxed crystal is itself among the listed phases, one from OQMD.", "No lower state came from starting with parallel spins."]}, "run_times": {"relaxation_and_ground_state": ["The learned potential PET-MAD, first guess at the structure, which DFT may not use (16 atoms): 13 s on 4 vCPUs (AMD EPYC).", "Our DFT code, r²SCAN single point (16 atoms, 45 k-points, spin-polarised): 13 s on 16 vCPUs (Intel Xeon).", "Our DFT code, r²SCAN single point, 4 runs (16 atoms): from 23 s (96 k-points, light settings) to 63 s (240 k-points) on 4 vCPUs (Intel Xeon), summing to 3.3 min.", "Our DFT code, r²SCAN relaxation (16 atoms, 120 k-points, 6 steps): 33 s on 4 vCPUs (AMD EPYC 9R45).", "Our DFT code, r²SCAN single point with band energies (16 atoms, 126 k-points, bands at 147 k-points): 25 s on 16 vCPUs (AMD EPYC).", "Our DFT code, r²SCAN single point with density of states (16 atoms, 72 k-points, 576-point k-mesh for the density of states): 36 s on 4 vCPUs (AMD EPYC 9R45).", "Our DFT code, r²SCAN+SOC single point with density of states (16 atoms, 72 k-points, 576-point k-mesh for the density of states): 47 s on 16 vCPUs (AMD EPYC).", "Together these used 41 vCPU-minutes."]}}